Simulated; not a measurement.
{"formula": "C4H10Al3FNO13P3", "space_group": "P-1", "property": "orbital make-up of the electronic states", "method": {"name": "r²SCAN+rVV10, with Löwdin's projections of the states", "program": "our DFT code", "known_error": "In our tests on 61 crystals, our DFT code and VASP agreed within 0.05 eV on a centre and 1 point on a share nine times in ten, but another choice of orbitals often changes a share by 10 to 60% of itself, and typically moves a centre by 0.1 eV, or by 0.3 for an early metal's d and 0.7 for a metal's p."}, "notes": ["Our DFT code projects the states on free atoms' orbitals, made orthogonal by Löwdin's method, and our own script averages over energy, so counts and shares are approximate.", "A shell's centre is the mean energy of the middle 80% of its filled states, over all its element's atoms, and its marks are the means around their 10% and 90% points. Its count includes its share of the bonds, so a formally empty shell has one too.", "Energies are from the valence-band top, and states are counted down to −12 eV. A shell may have gaps between its marks, so its centre is a mean and needn't be a level. Weight in a distant band can pull a mark far out, and the centre too.", "The shares of the highest filled and the lowest empty state are means over any states that are degenerate with them. Those within 0.3 eV can differ, since a flatter band nearby can outweigh that state.", "The remaining notes are on the crystal's structure and ground state.", "The gap in r²SCAN+rVV10 is typically 20 to 30% too narrow, by our tests."], "caution": "Some of these results are doubtful; see the notes after them.", "values": {"filled_shells": {"N 2p": {"electrons_per_atom": 3.6, "centre_eV": -7.16, "lower_mark_eV": -10.2, "upper_mark_eV": -3.4}, "H 1s": {"electrons_per_atom": 0.6, "centre_eV": -5.27, "lower_mark_eV": -9.7, "upper_mark_eV": -2.1}, "Al 3p": {"electrons_per_atom": 0.7, "centre_eV": -5.35, "lower_mark_eV": -8.4, "upper_mark_eV": -2.5}, "C 2p": {"electrons_per_atom": 2.8, "centre_eV": -4.93, "lower_mark_eV": -8.3, "upper_mark_eV": -2.3}, "P 3p": {"electrons_per_atom": 1.1, "centre_eV": -5.91, "lower_mark_eV": -7.5, "upper_mark_eV": -3.2}, "O 2p": {"electrons_per_atom": 5.1, "centre_eV": -3.47, "lower_mark_eV": -7.4, "upper_mark_eV": -1.1}, "F 2p": {"electrons_per_atom": 5.7, "centre_eV": -3.86, "lower_mark_eV": -5.7, "upper_mark_eV": -1.9}}, "shares_within_0.3_eV_of_the_valence_band_top_percent": {"O 2p": 70, "C 2p": 16, "H 1s": 11, "N 2p": 1, "the rest": 3}, "shares_within_0.3_eV_of_the_conduction_band_bottom_percent": {"H 1s": 18, "Al 3p": 5, "C 2p": 4, "O 2p": 3, "P 3p": 1, "N 2p": 1, "the rest": 68}, "shares_of_the_highest_filled_state_percent": {"O 2p": 70, "C 2p": 16, "H 1s": 11, "N 2p": 1, "the rest": 2}, "shares_of_the_lowest_empty_state_percent": {"H 1s": 19, "C 2p": 4, "O 2p": 2, "Al 3p": 1, "the rest": 73}}, "structure": {"cell": {"a": 9.072, "b": 9.18, "c": 9.276, "alpha": 85.41, "beta": 75.69, "gamma": 89.42}, "sites": [["N", "2i", 0.1489, 0.286, 0.0228], ["H", "2i", 0.0596, 0.7949, -0.0052], ["H", "2i", 0.0028, 0.3696, 0.8908], ["H", "2i", 0.0971, 0.3364, 0.1194], ["H", "2i", 0.0333, 0.153, 0.7363], ["H", "2i", 0.1149, 0.0856, 0.15], ["H", "2i", 0.2386, 0.3494, 0.9611], ["H", "2i", 0.3093, 0.9509, -0.027], ["H", "2i", 0.21, 0.2359, 0.7286], ["H", "2i", 0.2971, 0.1665, 0.1289], ["H", "2i", 0.3732, 0.1166, 0.8633], ["Al", "2i", 0.1351, 0.4334, 0.4181], ["Al", "2i", 0.3736, 0.8433, 0.4243], ["Al", "2i", 0.3893, 0.6216, 0.8463], ["C", "2i", 0.0377, 0.263, 0.931], ["C", "2i", 0.1134, 0.1747, 0.8024], ["C", "2i", 0.2098, 0.1431, 0.0715], ["C", "2i", 0.2736, 0.0586, 0.9365], ["P", "2i", 0.1676, 0.6362, 0.6509], ["P", "2i", 0.3811, 0.6208, 0.1745], ["P", "2i", 0.3741, 0.1809, 0.4062], ["O", "2i", 0.0065, 0.3627, 0.3045], ["O", "2i", 0.1631, 0.0374, 0.8553], ["O", "2i", 0.2304, 0.788, 0.5807], ["O", "2i", 0.2167, 0.6073, 0.7995], ["O", "2i", 0.234, 0.5202, 0.5453], ["O", "2i", 0.2239, 0.2578, 0.4386], ["O", "2i", 0.2698, 0.4981, 0.242], ["O", "2i", 0.353, 0.6828, 0.0248], ["O", "2i", 0.3493, 0.0248, 0.369], ["O", "2i", 0.3708, 0.7488, 0.2704], ["O", "2i", 0.4466, 0.1767, 0.5398], ["O", "2i", 0.4545, 0.4405, 0.8565], ["O", "2i", 0.4865, 0.2551, 0.269], ["F", "2i", 0.0249, 0.6087, 0.4161]], "relaxed_in": "r²SCAN+rVV10", "starting_structure": "a measured one from the Crystallography Open Database"}, "ground_state": {"method": "r²SCAN+rVV10", "program": "our DFT code", "energy_above_hull_meV_per_atom": 83, "magnetic_order": "none"}, "notes_on_the_results": {"notes": ["What a shell has below the lowest energy that is counted, as in the 2s bands of N, O and F, is left out, so its count can be short. That limit may run through a band here, so the marks and centres of N 2p may depend on it.", "The rest of the states lies in shells that aren't named, such as most elements' outer s, or in no orbital, as between the atoms. At the conduction-band bottom it is so large that the named shells are a poor description.", "The remaining notes are on the crystal's structure and ground state.", "The crystal's relaxation moved far from the starting structure."]}, "run_times": {"this_property": ["Our DFT code, r²SCAN+rVV10 single point with density of states (70 atoms, 3×3×3 k-mesh, 294-point k-mesh for the density of states): 3.9 min on 16 vCPUs (AMD EPYC)."]}}